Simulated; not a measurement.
{"formula": "Sn2As2Te5", "space_group": "P-3m1", "property": "dielectric response", "method": {"name": "r²SCAN perturbation theory for the field, and r²SCAN+rVV10 finite displacements for the vibrations, at 0 K", "program": "dft", "known_error": "In our tests against measurements, in r²SCAN, electronic permittivities were typically 5% off (81 crystals)."}, "notes": ["The remaining notes are on the crystal's structure and ground state.", "With spin–orbit coupling a gap in r²SCAN+rVV10 is usually too narrow, so it needn't be nearer the real one than the gap without."], "caution": "Some of these results are doubtful; see the notes after them.", "values": {"static_permittivity": null, "electronic_permittivity": null, "ionic_permittivity": null, "refractive_index": null, "principal_refractive_indices": null, "birefringence": null, "reflectance_below_the_gap": null, "electronic_polarisability_Å3_per_formula_unit": null, "static_permittivity_tensor": null, "electronic_permittivity_tensor": null, "born_charges_e": null, "infrared_active_frequencies_cm-1": null, "permittivity_that_each_adds": null, "other_optical_frequencies_cm-1": null, "highest_polar_longitudinal_frequency_cm-1": null}, "structure": {"cell": {"a": 4.239, "c": 17.031}, "sites": [["Sn", "2d", "1/3", "2/3", 0.1148], ["As", "2c", 0, 0, 0.3325], ["Te", "1a", 0, 0, 0], ["Te", "2d", "1/3", "2/3", 0.419], ["Te", "2d", "1/3", "2/3", 0.7739]], "relaxed_in": "r²SCAN+rVV10", "starting_structure": "a calculated one, made by putting other elements into a structure from the Materials Project or the Crystallography Open Database and relaxing it with the learned potential PET-OMat"}, "ground_state": {"method": "r²SCAN+rVV10", "program": "dft", "energy_above_hull_meV_per_atom": 34, "magnetic_order": "none"}, "notes_on_the_results": {"notes": ["The numbers that follow are only as calculated, and are too unsure to count as results. In r²SCAN+rVV10 the least direct gap is only 0.18 eV, under our limit of 0.3 eV, below which the response to a field may not be converged.", "Electronic permittivity ε∞, with the ions held: 92.81 in the plane of a and b and 59.91 along c, with a mean of 81.84. Well below the gap and above the vibrations, the mean gives a refractive index of 9.047, and the birefringence is 1.894, with the lower index for a field along c. The least direct gap is only 0.18 eV in r²SCAN+rVV10, whose gaps are usually too narrow, so the electronic permittivity and the figures that grow with it may be too large. In our tests r²SCAN's ε∞ was 7% above measurement in GaAs, but 29% in Cu₂O, whose band edge has d states.", "Born charges in e, as means over directions: Sn +7.29, As +10.73 (principal values +4.53, +13.84 and +13.84), Te1 −8.13, Te2 −6.26 (principal values −8.94, −8.94 and −0.90), Te3 −7.70.", "The static permittivity is too unsure to count as a result. A vibration at Γ is imaginary, at 54i cm⁻¹, so in r²SCAN+rVV10 the crystal would distort, unless zero-point motion or heat holds it. The ions' response holds only at a minimum. Moving the atoms along the vibration at 54i cm⁻¹ would lower the space group to Cm or C2, or further, depending on how its components are combined. From the electrons and the real vibrations alone, the static permittivity would be 110 in the plane of a and b and 131 along c, with a mean of 117. That leaves out a polar vibration that came out imaginary or at zero, so a real crystal's value may be far higher for a field along that vibration's dipole.", "Optical vibrations at Γ, without the longitudinal shift, in cm⁻¹: 54i* (×2), 24 (×2), 45, 53* (×2), 66*, 72 (×2), 89*, 96 (×2), 99, 100* (×2), 108* (×2), 110 (×2), 116*, 141, 174*, 177. Those marked * are infrared-active. The lowest optical vibration's kinetic energy is 61% As and 32% Te, and the highest one's 74% As and 25% Te. With the field that a long polar wave brings, the polar vibrations reach 175 cm⁻¹ at most, so the highest frequency is still the 177 of one that isn't polar.", "By site, the lowest vibration's kinetic energy is 61% As, 14% Te1 and 12% Te3.", "Spin–orbit coupling closes the gap in r²SCAN+rVV10, so these values, which leave it out, may be far off.", "The remaining notes are on the crystal's structure and ground state.", "In r²SCAN+rVV10, a gap as narrow as this crystal's is often half the real one, or less."]}, "run_times": {"this_property": ["r²SCAN+rVV10 finite-difference Γ-point phonons with their ground state (9 atoms, 225 k-points): 56 s on 16 vCPUs (AMD EPYC).", "r²SCAN DFPT permittivity and Born charges with their ground state (9 atoms, 225 k-points, 1,764-point k-mesh for the density and further k-points of its own for the field's response): 12 min on 16 vCPUs (Intel Xeon).", "Together these used 3.4 vCPU-hours."]}}